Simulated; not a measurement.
{"formula": "Sr2Sn(Se4)(OH)6·6H2O", "space_group": "P-1", "property": "orbital make-up of the electronic states", "method": {"name": "r²SCAN+rVV10, with Löwdin's projections of the states", "program": "our DFT code", "known_error": "In our tests on 61 crystals, our DFT code and VASP agreed within 0.05 eV on a centre and 1 point on a share nine times in ten, but another choice of orbitals often changes a share by 10 to 60% of itself, and typically moves a centre by 0.1 eV, or by 0.3 for an early metal's d and 0.7 for a metal's p."}, "notes": ["Our DFT code projects the states on free atoms' orbitals, made orthogonal by Löwdin's method, and our own script averages over energy, so counts and shares are approximate.", "A shell's centre is the mean energy of the middle 80% of its filled states, over all its element's atoms, and its marks are the means around their 10% and 90% points. Its count includes its share of the bonds, so a formally empty shell has one too.", "What a shell has below the lowest energy that is counted, as in the 2s bands of N, O and F, is left out, so its count can be short.", "Energies are from the valence-band top, and states are counted down to −12 eV, or −17 for Sn 5s. A shell may have gaps between its marks, so its centre is a mean and needn't be a level. Weight in a distant band can pull a mark far out, and the centre too.", "The shares of the highest filled and the lowest empty state are means over any states that are degenerate with them. Those within 0.3 eV can differ, since a flatter band nearby can outweigh that state.", "The rest of the states lies in shells that aren't named, such as most elements' outer s, or in no orbital, as between the atoms. Most metals' empty p shells aren't projected on, so their neighbours' counts and shares take in part of that weight.", "The empty d shell of Sr is projected on for the shares, and not for the counts.", "The d shell of Sr is wide enough to take in part of the neighbours' states, so its weight in the filled states can be too high.", "These states are calculated without spin–orbit coupling, which would split Se 4p and Sn 5p."], "caution": "The crystal's structure or ground state is in some doubt; see the notes after the results.", "values": {"filled_shells": {"Sn 5s": {"electrons_per_atom": 0.7, "centre_eV": -8.81, "lower_mark_eV": -9.5, "upper_mark_eV": -5.7}, "Sn 5p": {"electrons_per_atom": 1.0, "centre_eV": -6.19, "lower_mark_eV": -7.9, "upper_mark_eV": -4.0}, "O 2p": {"electrons_per_atom": 5.1, "centre_eV": -4.95, "lower_mark_eV": -8.8, "upper_mark_eV": -2.8}, "H 1s": {"electrons_per_atom": 0.4, "centre_eV": -8.03, "lower_mark_eV": -9.3, "upper_mark_eV": -5.0}, "Se 4p": {"electrons_per_atom": 4.2, "centre_eV": -2.62, "lower_mark_eV": -5.3, "upper_mark_eV": -0.5}}, "shares_within_0.3_eV_of_the_valence_band_top_percent": {"Se 4p": 89, "O 2p": 5, "H 1s": 3, "the rest": 2}, "shares_within_0.3_eV_of_the_conduction_band_bottom_percent": {"Se 4p": 86, "H 1s": 2, "O 2p": 2, "the rest": 9}, "shares_of_the_highest_filled_state_percent": {"Se 4p": 90, "O 2p": 6, "H 1s": 3, "the rest": 1}, "shares_of_the_lowest_empty_state_percent": {"Se 4p": 85, "H 1s": 3, "O 2p": 2, "the rest": 10}}, "structure": {"cell": {"a": 5.903, "b": 8.368, "c": 9.376, "alpha": 96.87, "beta": 104.98, "gamma": 110.17}, "sites": [["Sr", "2i", 0.3358, 0.7035, 0.9626], ["Sn", "1a", 0, 0, 0], ["O", "2i", 0.1266, 0.8437, 0.1278], ["O", "2i", 0.1446, 0.6363, 0.665], ["O", "2i", 0.1592, 0.4954, 0.1374], ["O", "2i", 0.2583, 0.9888, 0.8928], ["O", "2i", 0.2895, 0.2256, 0.142], ["O", "2i", 0.3052, 0.3822, 0.8575], ["H", "2i", 0.0126, 0.3559, 0.3925], ["H", "2i", 0.1337, 0.2997, 0.8531], ["H", "2i", 0.2176, 0.9053, 0.2329], ["H", "2i", 0.2049, 0.9813, 0.7845], ["H", "2i", 0.2235, 0.3997, 0.1384], ["H", "2i", 0.2377, 0.5644, 0.2417], ["H", "2i", 0.2529, 0.6586, 0.6009], ["H", "2i", 0.3159, 0.2311, 0.2501], ["H", "2i", 0.3081, 0.3681, 0.7531], ["Se", "2i", 0.215, 0.0087, 0.5155], ["Se", "2i", 0.4105, 0.3062, 0.5212]], "relaxed_in": "r²SCAN+rVV10", "starting_structure": "a calculated one from the Materials Project"}, "ground_state": {"method": "r²SCAN+rVV10", "program": "our DFT code", "energy_above_hull_meV_per_atom": 0, "magnetic_order": "none"}, "notes_on_the_results": {"notes": ["The remaining notes are on the crystal's structure and ground state.", "At its size, the gap in r²SCAN+rVV10 is typically 20 to 40% too narrow, by our tests, and can be under half the real one."]}, "run_times": {"this_property": ["Our DFT code, r²SCAN+rVV10 single point with density of states, 2 runs (37 atoms, 96 k-points, 616-point k-mesh for the density of states): 1.9 to 2.1 min each on 16 vCPUs (AMD EPYC).", "Of these, the runs added for the analysis of the shells (methods run: r²SCAN+rVV10) used 31 vCPU-minutes.", "Of these, the runs added for the analysis of the band edges (methods run: r²SCAN+rVV10) used 34 vCPU-minutes.", "A calculation may also rest on runs that weren't added for it."]}}